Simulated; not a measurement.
{"formula": "CuInSiS4", "space_group": "I-4", "property": "point defect", "of": {"defect": "Mg on Cu's site"}, "method": {"name": "r²SCAN supercell at one k-point, searched from several starting structures in PBEsol, corrected for its size, and set against HSE06's band edges", "program": "VASP 6.6.1, with our DFT code for the band edges and the permittivity, and pydefect 0.10.1 for the correction"}, "notes": ["Charges from +1 to −1 were calculated, in a supercell of 56 atoms whose images lie 11.2 Å apart. There, at one mean-value k-point, away from Γ, VASP relaxed eleven defect structures with PBEsol, and then, with r²SCAN, the best at each charge that the defect held. A relaxation stops, often at its first step in the second functional, once it is predicted to gain under 4 meV more in the first or 8 meV in the second, and that gain is counted. One that runs out of steps may have up to 50 meV left. The size correction (after Kumagai and Oba) uses a static permittivity of 8.7 to 9.6 by axis.", "The remaining notes are on the crystal's structure and ground state.", "r²SCAN puts Cu's and Ag's filled d levels too high, so such a compound's gap is typically 0.6 to 1.1 eV too narrow, and can close."], "caution": "Some of these results are doubtful; see the notes after them.", "values": {"host_band_gap_eV": 2.72, "stable_charges": null, "transition_levels": [{"charges": "+1/0", "above_valence_band_eV": null, "below_conduction_band_eV": null}, {"charges": "0/-1", "above_valence_band_eV": null, "below_conduction_band_eV": null}], "formation_energy_with_fermi_level_at_valence_band_top_eV": {"+1": -0.92, "0": null, "-1": 4.04}, "formation_energy_with_fermi_level_in_mid_gap_eV": 0.44, "growth_for_these_energies": {"favours_the_defect": "most", "chemical_potentials_from_elements_at_0_K_eV": {"Mg": -2.46, "Cu": -0.16}, "in_equilibrium_with": ["solid SiS₂ from the Materials Project", "solid InS from the Materials Project", "solid Mg₂SiS₄ from the Materials Project"]}, "unpaired_electrons": {"+1": 0, "0": 1, "-1": 0}}, "structure": {"cell": {"a": 5.597, "c": 9.74}, "sites": [["Cu", "2a", 0, 0, 0], ["In", "2b", 0, 0, 0.5], ["Si", "2c", 0, 0.5, 0.25], ["S", "8g", 0.2167, 0.2547, 0.1375]], "relaxed_in": "r²SCAN", "starting_structure": "a calculated one, made by putting other elements into a structure from the Materials Project or the Crystallography Open Database and relaxing it with the learned potential PET-OMat"}, "ground_state": {"method": "r²SCAN", "program": "our DFT code", "energy_above_hull_meV_per_atom": 0, "magnetic_order": "none"}, "notes_on_the_results": {"notes": ["Aligned by the mean electrostatic potential, HSE06's valence-band top lies 0.70 eV below r²SCAN's, and its conduction-band bottom 0.15 eV above r²SCAN's, whose gap is 1.86 eV with the supercell's settings. Unless it is said below, a deep level stays put while those edges move, so its depth changes by that edge's shift.", "At a charge of +1, it has 4 S at 2.43 Å, where Cu had 4 S at 2.30 Å. At a charge of −1, it has 4 S at 2.40 to 2.47 Å, where Cu had 4 S at 2.30 Å, and one S atom has moved 0.8 Å towards the defect's site. At a charge of 0 the defect has the localised electron. 38% of its orbital is on one In, with 44% in all on four S nearby. The In's 4 bonds to S, of 2.49 Å, lengthen by 0.17 Å.", "The following capture's numbers are only for information, and aren't settled, since the energy of one of its two charges isn't. At a charge of 0 the defect can capture a hole from the valence-band top, which frees 2.40 eV. The atoms then move, by 3.2 amu^½ Å in mass-weighted distance, and give 0.63 eV to phonons, so the emission peaks at 1.76 eV. Of that relaxation, 0.10 eV is the correction for the cell's size, mostly for the ions' polarisation beyond it. The motion and its forces are only those within the cell. By the forces that set off that motion, the phonons' mean energy is 34 meV, and so the Huang–Rhys factor is 19. That makes the band 0.35 eV wide at half its height in the cold, and 0.46 eV at 300 K. The two states' parabolas cross 1.2 eV up, which is the classical barrier to capture without light. Any error in HSE06's gap passes into these energies.", "At a charge of 0 the electron is loosely trapped. In our tests such ones came out up to 1.1 eV deeper than in HSE06, so that charge's energy and levels aren't settled.", "These numbers aren't settled, and are only for information. The charges that came out stable are +1, 0 and −1. With the Fermi level at the valence-band top, the formation energy came out at 1.48 eV at a charge of 0. A localised carrier's energy is from an orbital of the distorted cell without it, and moves with its band edge from r²SCAN to HSE06. Counted from the valence-band top, the runs put the level (+1/0) at 2.40 eV and the level (0/−1) at 2.56 eV.", "With the Fermi level less than 0.92 eV above the valence-band top its energy is below zero, so it would form until it had pushed the Fermi level back.", "Only the nearest neighbours are listed, so longer bonds may be left out. HSE06 often makes so wide a gap too narrow, by a few tenths of an eV or, in the widest, by over 2 eV, so levels may lie further from one edge or both than is given, and one just inside the true gap may be missed. The edges' error also passes into the formation energies of charged states, and of those with a shallow or localised carrier."], "on_the_method": {"known_error": "Twenty donors' levels were 0.15 eV from measured ones on average, but the seven deeper than 0.1 eV were 0.4 off and the worst 1.4; formation energies were 0.5 eV off for Schottky and Frenkel pairs, nearly all in halides, and a like calculation of neutral oxygen vacancies was 0.8 eV off."}}, "run_times": {"this_property": ["Our DFT code, r²SCAN single point (7 atoms, 4×4×4 k-mesh): 5 s on 4 vCPUs (Intel Xeon 6975P-C).", "Our DFT code, HSE06 single point with band energies (7 atoms, 4×4×4 k-mesh, bands at 1 k-point): 21 s on 16 vCPUs (AMD EPYC).", "Our DFT code, r²SCAN single point with band energies (7 atoms, 128 k-points, bands at 4 k-points): 6 s on 4 vCPUs (Intel Xeon 6975P-C).", "Our DFT code, r²SCAN DFPT Γ-point phonons, permittivity and Born charges with their ground state (7 atoms, 5×5×5 k-mesh, further k-points of its own for the field's response): 25 s on 16 vCPUs (AMD EPYC).", "pydefect, finite-size charge corrections, 17 runs: 2 s each on 4 vCPUs (Intel Xeon), summing to 34 s.", "Its runs, timed or not, include those on the perfect crystal, and any on an element, but not those behind its hull of competing phases."]}}